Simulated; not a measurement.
{"step": "Ir(C2H4)(Cp)* → Ir(C2H4)* + (Cp)*", "abbreviations": {"Cp": "cyclopentadienyl, C5H5"}, "face": "Ir(211)", "about": "Part of a network of reactions for the thermal atomic layer deposition of Ir on itself. The slab was cut from the crystal at rev-vdW-DF2's lattice (a = 3.859 Å), and is 8.5 Å thick, with its lowest 50% of atoms held. It has (111) terraces three atoms wide, between (100) steps. In rev-vdW-DF2's tests of this slab with Cl, CO and an adatom, a finer k-mesh than the energies' moved an energy of adsorption by up to 0.008 eV (0.4%), a wider cell (where the site was the same) by 0.009 eV (0.5%), and more held layers by 0.02 eV (1.2%), where the percentages are of those energies' mean size.", "method": "Plane-wave PAW DFT in our DFT code. rev-vdW-DF2 made the structures and vibrations, from starts that learned potentials proposed, and r²SCAN+rVV10, optB88-vdW and RPBE are single points on those structures. optB88-vdW is close kin to rev-vdW-DF2, so their agreement shows little, and RPBE has no dispersion, so it binds large fragments too weakly. A star marks what is adsorbed. Each fragment is alone in its cell on a clean face, where a film that grows is crowded and rough. Energies are electronic, with no zero-point energy unless they say so. The slab is Ir72, with its lowest 36 atoms held, in a cell of 1.09 nm² by 25 Å, with a dipole correction. Its k-mesh is 2×2 shifted for structures and 3×3 shifted for energies, which are extrapolated from a Gaussian smearing of 0.2 eV. Each energy had a search for lower electronic states. rev-vdW-DF2's also tested for a magnet, and the other methods have spin only where it found one. Wavenumbers are with the slab held still, so by the reduced mass the stretch of a bond to one of its atoms is too low, by up to about half where that atom is much the lighter. Reactants and products are each at their lowest found, and apart, from runs that aren't among those timed here. Atoms count as bonded within 1.22 times the sum of their covalent radii plus 0.1 Å, and hollows of different stacking aren't told apart.", "search": "The learned potential PET-MAD began 32 scans, and refined the lowest, which it also tried at 24 other places. Another learned potential climbed from 32 copies of the lowest tops. DFT tried 4 of the lowest paths, and a lower one may exist. Moves between sites and conformers are taken to be faster than the step. One calculator jumped between all these structures, which is the likely cause of any warning on its trajectory's energy.", "known_errors": ["Against 15 barriers of small molecules on Ru, Rh, Ir and NiAl, derived from measurements (three are those of functionals that match molecular beams, one of them RPBE), the mean absolute error was 0.41 eV (46% of the mean size) in rev-vdW-DF2, 0.50 (55%) in r²SCAN+rVV10, 0.35 (39%) in optB88-vdW and 0.16 (18%) in RPBE. On average rev-vdW-DF2 put the 7 from the gas 0.56 eV (77%) too low, the 5 splittings on the surface 0.29 eV (31%) too low and the 3 recombinations 0.28 eV (22%) too high. In rev-vdW-DF2, 29 differences between them of over 0.2 eV (0.87 on average) were 58% off, and 86% had the right sign. So rev-vdW-DF2 missed our pass mark (0.2 eV and 25%, with differences under 50% off and 85% right in sign). RPBE met it. Trends between faces are barely tested. No measured case had a halogen, a precursor or a large ligand, or was on Mo or a silicide.", "In all 26 whole reactions that were checked against tabulated enthalpies (of metal halides, carbonyls and RuO₄), all four methods put the way from the gaseous precursor to the film too far uphill, by a mean 1.6 to 1.9 eV a molecule (47% to 57% of the mean size). Their spread doesn't show this error, and how it's shared among the steps is unknown.", "A random 162 steps were searched again on PET-MAD alone, about three times as hard and from another seed. In rev-vdW-DF2 its top was over 0.1 eV lower (about 14% of a typical barrier) in 24, and that much higher in 11. Only 10 of the lower ones were converged saddles that lead to the products, and those were at most 0.5 eV lower.", "As a test of the program alone, VASP made r²SCAN+rVV10 single points on the same structures for 1099 steps of smaller fragments without spin. Its barriers differed from our DFT code's by a mean 0.004 eV (0.6% of their mean size), and by at most 0.03."], "outcome": "On the lowest proposed path DFT found no saddle, and its start relaxed straight to the products. The top is no stationary point: DFT relaxed it with its reacting coordinates held where PET-MAD's path was highest, and with springs on any other bond within the adsorbate that was about to part.", "top_above_the_reactants_eV": {"rev-vdW-DF2": 0.03, "r²SCAN+rVV10": -0.02, "optB88-vdW": 0.06, "RPBE": -0.06, "range": "0.12 eV, of values near zero (0.08 eV without RPBE)"}, "reaction_energy_eV": {"rev-vdW-DF2": -1.0, "r²SCAN+rVV10": -1.07, "optB88-vdW": -0.98, "RPBE": -1.29, "range": "0.31 eV, 29% of their mean size (0.09 eV without RPBE)", "signs": "agree"}, "rates": {"about": "By transition-state theory, at kT/h over the highest in free energy of the top and the two sides, with no tunnelling, diffusion or count of equivalent paths. Where two fragments meet, a constant is per site, and is to be multiplied by both coverages. The adsorbate's atoms vibrate harmonically on a rigid slab, with imaginary modes and those under 50 cm⁻¹ raised to that, which understates the entropy of what is loosely bound.", "°C": [200, 300, 400], "forward": "In every method its free energy only falls, so it's at the theory's ceiling of kT/h, about 1e13 per s.", "backward": {"rev-vdW-DF2_zero_point_change_to_the_top_eV": -0.07, "rev-vdW-DF2_prefactor_over_the_top_at_300_°C_per_s": "1.6e+12", "log10_rate_constant_per_s": {"rev-vdW-DF2": [1.3, 3.3, 4.7], "r²SCAN+rVV10": [0.6, 2.7, 4.2], "optB88-vdW": [1.5, 3.5, 4.8], "RPBE": [-1.7, 0.8, 2.5], "range": [3.2, 2.7, 2.3], "range_without_RPBE": [0.9, 0.8, 0.6]}}}, "in_rev-vdW-DF2": {"apart": {"Ir(C2H4)(Cp)*": "Ir to 5 Ir; C to 1 Ir (×4)", "Ir(C2H4)*": "Ir to 5 Ir", "(Cp)*": "C to 1 Ir (×5)"}, "along_the_path": {"top": {"eV_against_the_top_on_the_structures_mesh": 0.0, "parting_Ir1–C14_Å": 2.39, "bonded": "Ir to 5 Ir; C to 1 Ir (×5)"}, "after": {"eV_against_the_top_on_the_structures_mesh": -0.55, "parting_Ir1–C14_Å": 3.02, "bonded": "Ir to 5 Ir; C to 1 Ir (×6)"}}, "at_the_top": {"bonds_to_the_slab_Å": {"Ir1–Ir(s)": [2.56, 2.63, 2.65, 2.7, 2.75], "C5–Ir(s)": [2.13], "C8–Ir(s)": [2.19], "C10–Ir(s)": [2.19], "C12–Ir(s)": [2.18], "C16–Ir(s)": [2.2]}, "own_bonds_Å": {"Ir1–C2": 2.1, "C2–C5": 1.49, "C8–C10": 1.48, "C10–C12": 1.44, "Ir1–C14": 2.39, "C12–C14": 1.52, "C8–C16": 1.44, "C14–C16": 1.52}, "bader_charge_e": -0.28, "bader_charges_e": {"Ir1": 0.16, "C2": -0.14, "C5": -0.11, "C8": -0.09, "C10": -0.09, "C12": -0.09, "C14": -0.16, "C16": -0.09}, "work_function_eV": {"clean": 5.53, "with_it": 4.42}, "d_band_centre_of_the_bonded_atoms_when_clean_eV": -2.05, "largest_move_of_a_slab_atom_Å": 0.14, "wavenumbers_cm-1": "19 63 98 126 133 138 142 198 212 243 367 395 449 502 517 545 570 677 728 735 781 800 809 899 905 920 931 949 967 974 1020 1036 1037 1041 1153 1183 1218 1281 1307 1341 1361 1387 2890 2901 2917 2962 2999 3074 3076 3089 3100", "structure_Å": "Ir1 0.00 0.00 0.81; C2 -1.10 -0.14 2.59; H3 -0.51 -0.82 3.23; H4 -1.10 0.88 3.03; C5 -2.45 -0.65 2.24; H6 -2.69 -1.65 2.63; H7 -3.26 0.06 2.47; C8 2.29 3.86 2.17; H9 2.32 4.82 2.69; C10 3.44 2.93 2.16; H11 4.37 3.16 2.68; C12 2.94 1.60 1.89; H13 3.45 0.70 2.22; C14 1.42 1.62 1.85; H15 1.05 1.12 2.77; C16 1.09 3.10 1.91; H17 0.10 3.42 2.25; Ir(s) -1.04 0.84 -1.38; Ir(s) 1.16 -0.93 -1.39; Ir(s) 1.42 1.62 -0.70; Ir(s) -0.30 -2.62 0.04; Ir(s) -2.44 -0.94 0.13; Ir(s) 1.69 4.15 0.08; Ir(s) 3.84 2.41 0.07"}}, "notes": ["Another path has a saddle in rev-vdW-DF2, at +0.31 eV from this top.", "In RPBE the top lies below the reactants or the products, so the barrier is only the rise to the higher of those."], "doubts": ["Some of these results are doubtful; see the notes after them."], "notes_on_the_results": {"doubts": ["Ir(C2H4)(Cp)* has a ring that lies on the slab, and holds its Ir by only one carbon, so it's well on the way to splitting."]}, "run_times": ["a search for a fragment's poses with the learned potential PET-MAD (89 atoms): 1,087 s on 16 vCPUs (Intel Xeon).", "a search for a step's saddles with the learned potential PET-MAD (89 atoms): 1,000 s on 16 vCPUs (AMD EPYC).", "rev-vdW-DF2 search for a saddle and its ends in our DFT code, with the learned potential PET-MAD choosing the steps, 2 runs (89 atoms): 599 to 2,128 s each on 16 vCPUs (AMD EPYC, Intel Xeon).", "rev-vdW-DF2 relaxation of a slab in our DFT code (72 atoms): 37 s on 16 vCPUs (AMD EPYC).", "rev-vdW-DF2 single point on a slab in our DFT code, with a search for lower electronic states, 3 runs (72 to 89 atoms): 23 to 512 s each on 16 vCPUs (AMD EPYC).", "r²SCAN+rVV10 single point on a slab in our DFT code, with a search for lower electronic states, 2 runs (72 to 89 atoms): 120 to 331 s each on 16 vCPUs (AMD EPYC, Intel Xeon).", "optB88-vdW single point on a slab in our DFT code, with a search for lower electronic states, 2 runs (72 to 89 atoms): 48 to 121 s each on 16 vCPUs (AMD EPYC, Intel Xeon).", "RPBE single point on a slab in our DFT code, with a search for lower electronic states, 2 runs (72 to 89 atoms): 37 to 142 s each on 16 vCPUs (AMD EPYC, Intel Xeon).", "searches for saddles and their ends with a learned potential, and not DFT (89 atoms): 43 s on one shared H100.", "rev-vdW-DF2 force constants of an adsorbate by finite differences in our DFT code, 3 runs (89 atoms): 536 to 997 s each on 16 vCPUs (AMD EPYC, Intel Xeon)."]}